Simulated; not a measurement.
{"formula": "ThOS", "space_group": "P4/nmm", "property": "Seebeck coefficient against doping and temperature", "of": {"carriers": "holes"}, "method": {"name": "Boltzmann equation at a constant relaxation time, on r²SCAN's bands with spin–orbit coupling", "program": "The DFT code and BoltzTraP2 26.3.1", "known_error": "In our only tests with gaps over 1 eV in r²SCAN, on three oxides and TiCoSb, whose gaps reach 2.2 eV, it fell short of all 14 measured coefficients, typically by a third."}, "notes": ["BoltzTraP2 interpolated the bands from 98 k-points that symmetry leaves distinct, and misses further points near the edges by about 1 meV.", "Each mass is that of one parabolic band with as many holes and the same conductivity or Seebeck coefficient.", "The values without an axis are for grains of all orientations side by side.", "While one sign of carrier conducts, the coefficient depends on how the relaxation time changes with energy, and not on its length. The second set of values has scattering in proportion to the density of states, which in doped crystals missed measurements by more, nearly always falling short, and sometimes had the wrong sign.", "The highest power factor is sought among the dopings of 10¹⁷ to 10²¹ per cm³ that give the coefficient the carriers' own sign, and leave the Fermi level within 0.5 eV of the gap.", "Doping only moves the Fermi level in the static crystal's bands, which is crude at 10²¹ per cm³. Phonon drag and polarons are left out, and whether the crystal can be so doped or so heated isn't calculated.", "The remaining notes are on the crystal's structure and ground state.", "The gap in r²SCAN is typically 20 to 30% too narrow, by our tests.", "With spin–orbit coupling a gap in r²SCAN is usually too narrow, so it needn't be nearer the real one than the gap without."], "structure": {"origin_choice": 2, "cell": {"a": 3.977, "c": 6.772}, "sites": [["Th", "2c", 0.25, 0.25, 0.1995], ["O", "2a", 0.75, 0.25, 0], ["S", "2c", 0.25, 0.25, 0.6393]], "relaxed_in": "r²SCAN", "starting_structure": "a measured one from the Crystallography Open Database"}, "values": {"net_doping_per_cm3": [1e+18, 1e+19, 1e+20, 1e+21], "seebeck_coefficient_microvolt_per_K": {"300 K": [498, 304, 131, 36], "600 K": [595, 398, 209, 74], "900 K": [655, 458, 265, 112]}, "seebeck_coefficient_with_scattering_by_density_of_states_microvolt_per_K": {"300 K": [422, 234, 87, 5], "600 K": [528, 332, 150, 18], "900 K": [583, 386, 196, 39]}, "seebeck_coefficient_by_axis_microvolt_per_K": {"a": {"300 K": [504, 308, 131, 36], "600 K": [597, 399, 210, 77], "900 K": [658, 460, 268, 119]}, "c": {"300 K": [486, 293, 129, 35], "600 K": [591, 394, 207, 67], "900 K": [648, 450, 258, 94]}}, "conductivity_over_relaxation_time_1e18_per_ohm_m_s": {"300 K": [0.038, 0.38, 3.7, 28], "600 K": [0.035, 0.35, 3.4, 26], "900 K": [0.032, 0.31, 3.1, 25]}, "conductivity_over_relaxation_time_by_axis_1e18_per_ohm_m_s": {"a": {"300 K": [0.039, 0.39, 3.9, 29], "600 K": [0.037, 0.37, 3.6, 28], "900 K": [0.034, 0.34, 3.3, 27]}, "c": {"300 K": [0.036, 0.35, 3.2, 24], "600 K": [0.031, 0.31, 3.0, 23], "900 K": [0.027, 0.27, 2.6, 20]}}, "undoped_seebeck_coefficient_microvolt_per_K": {"900 K": -197}, "undoped_seebeck_coefficient_with_scattering_by_density_of_states_microvolt_per_K": {"900 K": -590}, "undoped_seebeck_coefficient_by_axis_microvolt_per_K": {"a": {"900 K": -266}, "c": {"900 K": 51}}, "undoped_conductivity_over_relaxation_time_1e18_per_ohm_m_s": {"900 K": 0.00087}, "undoped_conductivity_over_relaxation_time_by_axis_1e18_per_ohm_m_s": {"a": {"900 K": 0.001}, "c": {"900 K": 0.00057}}, "undoped_carriers_of_each_sign_per_cm3": {"900 K": 1e+16}, "fermi_level_below_the_valence_band_top_eV": {"300 K": [-0.08, -0.01, 0.07, 0.29], "600 K": [-0.22, -0.1, 0.04, 0.28], "900 K": [-0.39, -0.21, -0.02, 0.25]}, "conductivity_mass_in_electron_masses": {"300 K": [0.74, 0.74, 0.76, 1.0], "600 K": [0.8, 0.8, 0.83, 1.1], "900 K": [0.89, 0.89, 0.92, 1.1]}, "seebeck_mass_in_electron_masses": {"300 K": [1.0, 1.0, 1.1, 1.2], "600 K": [1.1, 1.1, 1.1, 1.3], "900 K": [1.2, 1.2, 1.2, 1.4]}, "highest_power_factor_over_relaxation_time_1e10_W_per_m_K2_s": {"300 K": 6.3, "600 K": 17, "900 K": 31}, "doping_at_that_power_factor_per_cm3": {"300 K": 9e+19, "600 K": 3e+20, "900 K": 1e+21}, "seebeck_coefficient_at_that_power_factor_microvolt_per_K": {"300 K": 136, "600 K": 139, "900 K": 114}, "gap_of_these_bands_eV": 1.41}, "ground_state": {"method": "r²SCAN", "program": "dft", "energy_above_hull_meV_per_atom": 0, "magnetic_order": "none"}, "notes_on_the_results": {"notes": ["The bands have a gap of 1.41 eV, against a gap of 1.53 eV without spin–orbit coupling. r²SCAN puts empty f bands too low and filled ones too high, so these results would be unreliable if the narrow f bands of Th lay near a band edge, which this calculation doesn't tell.", "Within 0.3 eV of their top, the valence bands have maxima at Γ (one valley) and at Γ (one valley, 0.02 eV lower).", "The undoped values hang on the gap, and the coefficient above all on the assumption that electrons and holes have the same relaxation time. At 900 K they hold only for a perfect crystal, since a real one's defects can outnumber so few carriers. At 300 and 600 K the gap is too wide for the sums to give them."]}, "run_times": {"this_property": ["r²SCAN+SOC single point with band energies (6 atoms, 96 k-points, bands at 50 k-points): 7 s on 16 vCPUs (Intel Xeon).", "r²SCAN+SOC single point with band energies, 2 runs (6 atoms, 96 k-points): 13 s (bands at 24 k-points) and 19 s (bands at 44 k-points) on 4 vCPUs (Intel Xeon).", "BoltzTraP2, band interpolation and Boltzmann transport (6 atoms, 5 bands, 98 irreducible k-points): 4 s on 4 vCPUs (Intel Xeon).", "BoltzTraP2, band interpolation and search for valleys (6 atoms, 5 bands, 98 irreducible k-points): 4 s on 4 vCPUs (Intel Xeon).", "Together these used 4.5 vCPU-minutes."]}}